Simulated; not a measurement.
{"formula": "Ti2PdN", "space_group": "Cmcm", "property": "plasma frequency and Fermi velocity", "method": {"name": "r²SCAN", "program": "The DFT code and BoltzTraP2 26.3.1", "known_error": "In our tests on 28 metals, its plasma frequencies missed the measured ones by 13% in the median and were mostly too high, most of all in the magnets Fe and FeSn, at 1.7 and 2.6 times the measured."}, "notes": ["BoltzTraP2 interpolated the bands from 330 irreducible k-points. The sums over the Fermi surface are at 300 K, without spin–orbit coupling. The plasma frequency is Drude's, unscreened. All electrons are taken to have one mean free path λ, which isn't calculated. Correlations that make electrons heavier are left out."], "structure": {"cell": {"a": 2.927, "b": 16.318, "c": 4.237}, "sites": [["Ti", "4c", 0, 0.1098, 0.25], ["Ti", "4c", 0, 0.2866, 0.25], ["Pd", "4c", 0, 0.4509, 0.25], ["N", "4c", 0, 0.699, 0.25]], "relaxed_in": "r²SCAN", "starting_structure": "a calculated one from the Alexandria database"}, "values": {"plasma_frequency_eV": 3.63, "rms_fermi_velocity_1e5_m_per_s": 3.74, "resistivity_times_mean_free_path_1e-16_ohm_m2": 14.7, "lowest_plasma_frequency_eV": 2.63, "highest_plasma_frequency_eV": 4.31, "resistivity_times_mean_free_path_along_best_axis_1e-16_ohm_m2": 11.3, "resistivity_times_mean_free_path_along_worst_axis_1e-16_ohm_m2": 24.8}, "ground_state": {"method": "r²SCAN", "program": "dft", "energy_above_hull_meV_per_atom": 22, "magnetic_order": "none"}, "notes_on_the_results": {"notes": ["The plasma frequency is 4.31 eV along a, 3.74 along c and 2.63 along b, with a root mean square of 3.63. On their own k-mesh, these sums have 0.45 states per eV and atom at the Fermi level.", "The resistivity times λ is 11.3 × 10⁻¹⁶ Ω m² along a, 13.3 along c and 24.8 along b, with a harmonic mean of 14.7."]}, "run_times": {"this_property": ["r²SCAN single point with band energies (8 atoms, 450 k-points, bands at 170 k-points): 21 s on 4 vCPUs (AMD EPYC).", "r²SCAN single point with band energies, 2 runs (8 atoms, 450 k-points): 9 s (bands at 320 k-points) and 11 s (bands at 330 k-points) on 16 vCPUs (AMD EPYC).", "BoltzTraP2, band interpolation and Boltzmann transport, 2 runs (8 atoms, 6 bands): 4 s (170 irreducible k-points) and 4 s (330 irreducible k-points) on 4 vCPUs (AMD EPYC).", "Together these used 7.3 vCPU-minutes."]}}